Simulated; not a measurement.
{"formula": "Tl2VBr2Cl4", "space_group": "Immm", "property": "band gap", "method": {"name": "HSE06, without phonons or spin–orbit coupling, but for the values that name the coupling", "program": "dft", "known_error": "In our tests on 44 magnetic insulators of 3d metals, HSE06 missed the measured gap, mostly an edge of absorption, by 0.7 eV on average, and was usually too wide."}, "notes": ["Whether the gap is direct is judged in the zone of the magnetic cell, which is twice as large as the crystal's primitive cell and folds its bands.", "HSE06 can hold up moments and open a false gap in a compound that is really a metal, as many with one d electron or a mixed valence are.", "That is with the moments along c, and is only an estimate, since a magnet's band edges may be other states in the two methods.", "The remaining notes are on the crystal's structure and ground state.", "r²SCAN+U+rVV10 can choose the wrong magnetic order, or give one to a crystal that really has none.", "A U can give moments to a compound with one d electron that really has none, as it does the metal SrVO₃, and VO₂, whose ions really pair."], "structure": {"cell": {"a": 6.837, "b": 6.849, "c": 10.172}, "sites": [["Tl", "4i", 0, 0, 0.2461], ["V", "2b", 0, 0.5, 0.5], ["Br", "4j", 0.5, 0, 0.2465], ["Cl", "8n", 0.2612, 0.2357, 0]], "relaxed_in": "r²SCAN+U+rVV10 (U = 1 eV on V)", "starting_structure": "a calculated one from the Alexandria database"}, "values": {"band_gap_eV": 1.62, "gap_type": "indirect", "least_direct_gap_eV": 1.89, "band_gap_with_spin_orbit_eV": 1.61, "sizes_of_the_largest_moments_within_atomic_spheres_μB": {"V": 0.96}}, "ground_state": {"method": "r²SCAN+U+rVV10", "program": "dft", "energy_above_hull_meV_per_atom": 27, "band_gap_eV": 0.76, "band_gap_with_spin_orbit_eV": 0.75, "magnetic_order": "antiferromagnetic"}, "notes_on_the_results": {"notes": ["The gap with spin–orbit coupling is HSE06's, less the 0.01 eV that the coupling takes from the gap in r²SCAN+U+rVV10 on this structure.", "The remaining notes are on the crystal's structure and ground state.", "The crystal's structure is within 0.1 Å of space group I4/mmm.", "The crystal's relaxation began in space group C2/m with 9 atoms in the primitive cell, and ended within 0.03 Å of the higher symmetry of space group Immm."]}, "run_times": {"this_property": ["HSE06 single point with band energies (18 atoms, 18 k-points, bands at 6 k-points, spin-polarised): 54 s on 16 vCPUs (Intel Xeon)."]}}